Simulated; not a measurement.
{"reaction": "SiH3(NHMe) → SiH2 + MeNH2", "what": "Reductive elimination of H–NHMe from (methylamino)silane, in the gas", "ligands": {"NHMe": "methylamido"}, "about": "Each species is calculated as one uncharged molecule in vacuum, in its lowest form found, whatever its form in a real solid, liquid or vapour. Molecules are chosen to fill series, and some have never been made.", "series": ["Reductive elimination of H–NHMe from MH3(NHMe), in the gas", "Reductive elimination of H–X from SiH3X, in the gas"], "method": {"program": "The DFT code, in Gaussian basis sets, with all electrons and scalar relativity (X2C).", "structures": "Shapes, conformers and spins were searched with the learned potential OrbMol-v2. The lowest few of each spin were then relaxed in PBE0-D3(BJ), which also gave the harmonic vibrations. That used x2c-TZVPPall on C and H, and the energies' basis on other atoms.", "energies": "Single points on those structures, each with a search for lower electronic states, in x2c-TZVPPall (quadruple zeta from K on) with added diffuse functions, and with no counterpoise correction. Open shells are unrestricted, and so is a singlet where that lowers it. Each species has the spin that is lowest in ωB97M-V, which is the main method. ωB97M(2) is a double hybrid.", "CCSD(T)": "On restricted Hartree–Fock orbitals, in x2c-TZVPPall, plus MP2's change on going to x2c-QZVPPall with added diffuse functions. Hf to Hg instead have cc-pwCVTZ-PP and cc-pwCVQZ-PP, with core potentials. The valence is correlated, with any shells just under it, and the rest is frozen. It isn't extrapolated to a complete basis.", "thermal_terms": "An ideal gas at 1 bar, of rigid rotors with PBE0-D3(BJ)'s unscaled harmonic vibrations. The entropy of modes under about 100 cm⁻¹ is damped by Grimme's formula. Only one conformer counts, so entropies and free energies of floppy molecules are rough. All the methods share these terms, and the spin–orbit shift.", "charges_and_bond_orders": "Intrinsic charges and spin populations come from the DFT code's own form of intrinsic atomic orbitals, and bond orders are Wiberg–Mayer indices in similar orbitals.", "spin_orbit_coupling": "Only degenerate radicals' first-order lowering is counted, from their PBE0 orbitals, or for a free atom from the DFT code's built-in PBE atom."}, "check_against_measurements": "This reaction counts as unchecked, as the check had too few cases like it. On 16 measured enthalpies of reductive elimination (of H2, CH4, SiH4 or a halogen, mostly from groups 13 and 14), ωB97M-V is off by a mean of 11 kJ/mol (3.7%), and passes the marks that were set beforehand.", "check_of_the_search": "Of 139 random reactions that were searched again, with 2.5 times the effort and other random starts, 0 of 263 species and 2 of 32 saddles came out over 4 kJ/mol lower. The largest fall in a barrier was 41 kJ/mol (13%). The reaction enthalpies moved by a mean of 0.1 kJ/mol (0.04%). That leaves out 1 whose repeat hadn't ended.", "products_less_reactants": {"enthalpy_at_298_K_kJ_per_mol": {"ωB97M-V": 269.4, "PBE0-D3(BJ)": 280.8, "r²SCAN-D4": 290.8, "ωB97M(2)": 274.3, "CCSD(T)": 271.3}, "agreement": "The 5 values agree on its sign. They span 21 kJ/mol, or 8% of ωB97M-V's.", "its_parts_kJ_per_mol": {"ωB97M-V electronic energy": 273.1, "spin–orbit shift": 0.0, "PBE0-D3(BJ) zero-point energy": -8.2, "heating to 298 K": 4.5}, "PBE0-D3(BJ)_entropy_at_298_K_J_per_mol_K": 142, "ωB97M-V_Gibbs_energy_at_1_bar_kJ_per_mol": {"298 K": 227, "500 K": 198, "700 K": 170}, "D3(BJ)_dispersion's_part_of_PBE0's_value_kJ_per_mol": 6.4}, "barrier": {"path": "One step, in the reactant's spin, in which a hydrogen moves from the centre to the ligand, which leaves. No other mechanism was searched, and one may be faster.", "search": "It's the lowest found in 16 tries with the learned potential OrbMol-v2, refined in PBE0-D3(BJ). It was followed downhill to both sides in PBE0-D3(BJ) too.", "check_against_measurements": "This reaction counts as unchecked, as the check had too few cases like it. A check on 9 measured activation energies (of β-hydride elimination from alkyls of B, Al and Ga, and of the decay of SiH4, Si2H6 and GeH4) missed its marks, as only 5 gave a saddle in PBE0. With ωB97M-V added for such saddles, 9 of the same cases give one, and ωB97M-V is off by a mean of 10 kJ/mol (6.3%), and most on Si2H6, whose saddle lies under its products. Its changes between like molecules are 83% off, and too few are clear for a verdict.", "from_the_separate_reactants_to_the_saddle_without_tunnelling": {"enthalpy_at_298_K_kJ_per_mol": {"ωB97M-V": 288.1, "PBE0-D3(BJ)": 272.7, "r²SCAN-D4": 268.5, "ωB97M(2)": 292.8, "CCSD(T)": 289.6}, "agreement": "The 5 values agree on its sign. They span 24 kJ/mol, or 8% of ωB97M-V's.", "its_parts_kJ_per_mol": {"ωB97M-V electronic energy": 296.3, "spin–orbit shift": 0.0, "PBE0-D3(BJ) zero-point energy": -7.5, "heating to 298 K": -0.7}, "PBE0-D3(BJ)_entropy_at_298_K_J_per_mol_K": -5, "ωB97M-V_Gibbs_energy_at_1_bar_kJ_per_mol": {"298 K": 290, "500 K": 291, "700 K": 292}, "D3(BJ)_dispersion's_part_of_PBE0's_value_kJ_per_mol": -0.3}, "saddle_in_PBE0-D3(BJ)": {"imaginary_wavenumber_cm⁻¹": 1555, "breaking": [{"bond": "Si–H", "length_Å": 1.621, "order": 0.59}, {"bond": "Si–N", "length_Å": 1.867, "order": 0.86}], "forming": [{"bond": "N–H", "length_Å": 1.378, "order": 0.36}], "moving_hydrogen's_intrinsic_charge_e": 0.17, "centre's_intrinsic_charge_e": 0.28, "atoms_Å": "Si 0.000 0.000 0.000; H -0.512 -0.203 -1.389; H -0.727 1.226 0.483; H 0.617 -1.416 0.493; C -1.857 -2.298 0.320; N -0.722 -1.524 0.800; H -2.791 -1.736 0.435; H -1.721 -2.507 -0.740; H -1.944 -3.250 0.848; H -0.639 -1.512 1.808"}}, "rates": {"method": "Transition-state theory for this one path, with no tunnelling or recrossing. It's capped where the step or its reverse would outrun the collisions of hard spheres 5 Å across. It's the forward rate alone, in the high-pressure limit, so a small molecule at a reactor's pressure can be far slower, and a surface far faster. The rates aren't checked against measurements, and an error of 10 kJ/mol changes one 8-fold at 300 °C. The methods share their entropies, whose error can be tenfold too, and isn't in the spread.", "200 °C": {"log10_of_the_rate_per_s": {"ωB97M-V": -19.1, "PBE0-D3(BJ)": -17.4, "r²SCAN-D4": -16.9, "ωB97M(2)": -19.6, "CCSD(T)": -19.2}, "spread_across_methods_in_powers_of_ten": 2.7, "in_ωB97M-V": {"set_by": "the saddle", "ΔH_kJ_per_mol": 287, "log10_of_the_prefactor_of_exp(−ΔH/RT)_per_s": 12.7}}, "300 °C": {"log10_of_the_rate_per_s": {"ωB97M-V": -13.4, "PBE0-D3(BJ)": -12.0, "r²SCAN-D4": -11.7, "ωB97M(2)": -13.9, "CCSD(T)": -13.6}, "spread_across_methods_in_powers_of_ten": 2.2, "in_ωB97M-V": {"set_by": "the saddle", "ΔH_kJ_per_mol": 287, "log10_of_the_prefactor_of_exp(−ΔH/RT)_per_s": 12.7}}, "400 °C": {"log10_of_the_rate_per_s": {"ωB97M-V": -9.5, "PBE0-D3(BJ)": -8.3, "r²SCAN-D4": -8.0, "ωB97M(2)": -9.8, "CCSD(T)": -9.6}, "spread_across_methods_in_powers_of_ten": 1.9, "in_ωB97M-V": {"set_by": "the saddle", "ΔH_kJ_per_mol": 287, "log10_of_the_prefactor_of_exp(−ΔH/RT)_per_s": 12.8}}}, "species": [{"species": "SiH3(NHMe)", "name": "(methylamino)silane", "formula": "CH7NSi", "spin": "singlet", "starts_relaxed": {"by the learned potential": 16, "by DFT, until clearly higher": 1}, "in_PBE0-D3(BJ)": {"bonds_to_the_centre": [{"ligand": "H", "count": 3, "distances_Å": {"Si–H": 1.487}, "bond_order": 0.93, "relaxed_force_constant_N_per_m": 278, "ligand's_intrinsic_charge_e": -0.14}, {"ligand": "NHMe", "count": 1, "distances_Å": {"Si–N": 1.716}, "bond_order": 0.91, "relaxed_force_constant_N_per_m": 408, "ligand's_intrinsic_charge_e": -0.35}], "angles_degrees": {"H–Si–H": [107, 108, 111], "H–Si–N": [107, 109, 115]}, "centre's_charge_e": {"intrinsic": 0.8, "Bader": 2.83}, "dipole_moment_D": 1.23, "highest_filled_level_eV": -6.81, "orbital_gap_eV": 6.56, "zero_point_energy_kJ_per_mol": 207.2, "entropy_at_298_K_J_per_mol_K": 306, "strongest_harmonic_infrared_bands_[cm⁻¹,km/mol]": [[960, 159], [984, 117], [2160, 174], [2209, 93], [2226, 119]], "atoms_Å": "Si 0.000 0.000 0.000; H 0.038 -0.127 -1.481; H -0.777 1.241 0.304; H 1.368 0.164 0.554; C -1.936 -1.980 0.255; N -0.651 -1.446 0.654; H -2.786 -1.525 0.780; H -2.084 -1.811 -0.814; H -1.977 -3.060 0.417; H -0.378 -1.703 1.588"}}, {"species": "SiH2", "name": "silylene", "formula": "H2Si", "spin": "singlet", "spins_tried": ["singlet", "triplet"], "starts_relaxed": {"by the learned potential": 14, "by DFT, until clearly higher": 6}, "in_PBE0-D3(BJ)": {"bonds_to_the_centre": [{"ligand": "H", "count": 2, "distances_Å": {"Si–H": 1.525}, "bond_order": 0.98, "relaxed_force_constant_N_per_m": 239, "ligand's_intrinsic_charge_e": -0.12}], "angles_degrees": {"H–Si–H": [91]}, "centre's_charge_e": {"intrinsic": 0.23, "Bader": 1.36}, "dipole_moment_D": 0.16, "highest_filled_level_eV": -6.89, "orbital_gap_eV": 3.77, "zero_point_energy_kJ_per_mol": 30.5, "entropy_at_298_K_J_per_mol_K": 208, "strongest_harmonic_infrared_bands_[cm⁻¹,km/mol]": [[1009, 74], [2042, 479]], "atoms_Å": "Si 0.000 0.000 0.000; H -1.239 -0.856 0.246; H 0.580 -1.053 -0.939"}}, {"species": "MeNH2", "name": "methylamine", "formula": "CH5N", "smiles": "CN", "spin": "singlet"}], "run_times": ["search over shapes, conformers and spins, with the learned potential OrbMol-v2, 3 runs (3 to 10 atoms): 11 to 21 s each on 4 vCPUs (AMD EPYC, Intel Xeon).", "PBE0-D3(BJ) relaxations and vibrations, in the DFT code, 3 runs (3 to 10 atoms): 18 to 46 s each on 4 vCPUs (AMD EPYC, Intel Xeon).", "single points in four functionals, with PBE0's charges and bond orders, in the DFT code, 4 runs (3 to 10 atoms): 11 to 52 s each on 4 vCPUs (AMD EPYC).", "CCSD(T) in a triple-zeta basis, and MP2 in a quadruple-zeta one, in the DFT code, 2 runs (10 atoms): 21 to 24 s each on 8 vCPUs (AMD EPYC).", "CCSD(T) in a triple-zeta basis, and MP2 in a quadruple-zeta one, in the DFT code, 2 runs (3 to 7 atoms): 5 s each on 4 vCPUs (AMD EPYC).", "search for the saddle point, with the learned potential OrbMol-v2 (10 atoms): 83 s on 4 vCPUs (AMD EPYC).", "PBE0-D3(BJ) saddle search and vibrations, in the DFT code (10 atoms): 82 s on 4 vCPUs (AMD EPYC)."]}